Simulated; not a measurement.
{"formula": "K3SbS4", "space_group": "I-43m", "property": "electric field gradients and quadrupole couplings", "method": {"name": "r²SCAN+rVV10", "program": "dft", "known_error": "In our tests on 74 crystals, 83 quadrupole couplings of various elements lay typically 10% from the measured ones, and within 25% four times in five, though small ones can be far off."}, "notes": ["The gradients are for atoms at rest. Vzz is the tensor's principal value of largest size. A coupling is the size of eQVzz/h, for the isotope's tabulated quadrupole moment Q (Stone, IAEA, INDC(NDS)-0833, 2021).", "Spin–orbit coupling is left out, which can move the gradients at and beside Sb. In our tests it moved some heavy elements' by next to nothing, and Bi's in Bi₂Se₃ by over half.", "The remaining notes are on the crystal's structure and ground state.", "A real form can lie above another if it is made at high pressure or temperature. DFT can also misrank two forms, as r²SCAN puts rutile above anatase, and hcp Co above bcc.", "The gap in r²SCAN+rVV10 is typically 20 to 30% too narrow, by our tests."], "structure": {"cell": {"a": 7.654}, "sites": [["K", "6b", 0, 0.5, 0.5], ["Sb", "2a", 0, 0, 0], ["S", "8c", 0.1779, 0.1779, 0.1779]], "relaxed_in": "r²SCAN+rVV10", "starting_structure": "a calculated one from the Materials Project"}, "values": {"sites": {"K": {"Vzz_1e21_V_per_m2": -2.8, "asymmetry": 0.0, "Vzz_axis": "along ⟨100⟩", "isotope": "39K", "quadrupole_coupling_size_MHz": 4.09, "highest_NQR_line_MHz": 2.04}, "Sb": {"Vzz_1e21_V_per_m2": 0.0}, "S": {"Vzz_1e21_V_per_m2": 20.2, "asymmetry": 0.0, "isotope": "33S", "quadrupole_coupling_size_MHz": 33.8, "highest_NQR_line_MHz": 16.9}}}, "ground_state": {"method": "r²SCAN+rVV10", "program": "dft", "energy_above_hull_meV_per_atom": 6, "magnetic_order": "none"}, "notes_on_the_results": {"notes": ["Among the atoms of K, Vzz lies along 3 different directions.", "The remaining notes are on the crystal's structure and ground state.", "The crystal lies 6 meV per atom above another structure of this formula, a measured one (COD 8103946) in space group Cmc2_1."]}, "run_times": {"this_property": ["r²SCAN+rVV10 single point with electric field gradients (8 atoms, 6×6×6 k-mesh): 12 s on 4 vCPUs (AMD EPYC)."]}}